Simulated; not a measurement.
{"formula": "YbF3", "space_group": "Pnma", "property": "refractive index and optical absorption", "method": {"name": "r²SCAN by independent particles, moved to HSE06's gap, without excitons, local fields, phonons or spin–orbit coupling", "program": "dft", "known_error": "We have no test on compounds of ytterbium, and in our tests on 54 other crystals with direct gaps over 1.2 eV, it missed the refractive index measured below the gap by 3% on average."}, "notes": ["Spin–orbit coupling, which is left out, splits a partly filled f shell, and may change the gap and this spectrum markedly.", "The onsets share the error of HSE06's gap. We have no test on such magnets, and in our tests on 44 magnetic insulators of 3d metals HSE06 missed the measured gap by 0.7 eV on average.", "The remaining notes are on the crystal's structure and ground state.", "r²SCAN binds trivalent Yb too weakly, by about 0.6 eV for each Yb atom beyond its usual error, and divalent YbCl₂ by 0.4, in our tests against measurement. It also puts Yb's filled 4f levels too high, which narrows the gap of a compound of divalent Yb or closes it.", "Beside the open 4f shell of trivalent Ce, Eu or Yb, the gap in r²SCAN usually opens at the 4f levels, and was 4 to 8 times too narrow in our tests on five oxides.", "With spin–orbit coupling a gap in r²SCAN is usually too narrow, so it needn't be nearer the real one than the gap without.", "r²SCAN can choose the wrong magnetic order, or give one to a crystal that really has none."], "caution": "Some of these results are doubtful; see the notes after them.", "structure": {"cell": {"a": 6.062, "b": 6.785, "c": 4.598}, "sites": [["Yb", "4c", 0.1337, 0.25, 0.0445], ["F", "4c", 0.4697, 0.25, 0.8806], ["F", "8d", 0.1639, 0.5632, 0.8544]], "relaxed_in": "r²SCAN", "starting_structure": "a measured one from the Crystallography Open Database"}, "values": {"refractive_index_at_long_wavelengths": 1.52, "electronic_permittivity": 2.31, "refractive_index_at_589_nm": 1.53, "refractive_index_at_589_nm_by_polarisation": {"along a": 1.55, "along b": 1.52, "along c": 1.51}, "birefringence_at_long_wavelengths": 0.038, "birefringence_at_589_nm": 0.039, "abbe_number": 140, "onset_of_direct_absorption_at_1_per_μm_eV": 6.4, "onset_above_band_gap_eV": 0.07, "onset_of_direct_absorption_at_10_per_μm_eV": 13.35, "direct_absorption_at_589_nm_per_μm": 0, "efficiency_of_an_ideal_solar_cell_0.5_μm_thick_by_direct_absorption_percent": 0.0}, "measured": ["Measured: electronic permittivity 2.367 (along b, 295 K, polarized infrared reflectance).", "Measured: electronic permittivity 2.529 (along a, 295 K, polarized infrared reflectance).", "Measured: electronic permittivity 2.397 (along c, 295 K, polarized infrared reflectance).", "Measured: refractive index 1.48 (at 2200 nm)."], "ground_state": {"method": "r²SCAN", "program": "dft", "energy_above_hull_meV_per_atom": 0, "magnetic_order": "ferromagnetic"}, "notes_on_the_results": {"notes": ["The shift to HSE06's gap, of 5.28 eV, is probably set by d or f levels. It would then be false for the other transitions, and this spectrum far from the real one.", "Every transition is moved up by 5.28 eV, which makes the least direct gap 6.35 eV, as in HSE06. That is also its band gap, to within 0.02 eV.", "The transition across r²SCAN's least direct gap, at Γ, is forbidden or nearly so: its Kane energy 2|p|²/m is under 0.01 eV. No transition at that point up to 3.0 eV higher has a mean Kane energy of 1 eV.", "The polarisations' onsets lie close together: their spread, from where one reaches 1 per μm to where all do, is 0.03 eV.", "Up to 13 eV, the mean ε₂, smoothed, has peaks of 0.21 at 6.5 eV and 0.28 at 8.0 eV.", "The shift exceeds the gap that it corrects, so the strength of the absorption near the edge is uncertain. Where that absorption is strong, the index is uncertain too, even at long wavelengths. In a magnet one shift for all transitions is crude, and those within an ion's own shell, which colour many such crystals, are missing. r²SCAN misplaces the f levels of Yb, so the transitions from or to them are unreliable."]}, "run_times": {"this_property": ["HSE06 single point with band energies (16 atoms, 54 k-points, bands at 6 k-points, spin-polarised): 9.2 min on 16 vCPUs (AMD EPYC).", "r²SCAN single point with independent-particle optics, 2 runs (16 atoms, 192 k-points, spin-polarised): 2.4 min (1 k-point for the optics, 41 empty bands) and 7.0 min (64 empty bands) on 16 vCPUs (AMD EPYC).", "Together these used 5.0 vCPU-hours."]}}